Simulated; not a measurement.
{"formula": "MnTa2S5", "space_group": "Cmcm", "property": "relaxed structure and formation energy", "method": {"name": "r²SCAN+rVV10", "program": "dft", "known_error": "On layered crystals in our tests, it missed measured formation enthalpies by 0.08 eV per atom and volumes by 1.9% on average. Its competing phases and elements may have used any of our builds. Put on one zero, their energies agreed within 0.13 meV per atom in nine of ten, but about one magnetic run in fifty ended in another state."}, "notes": ["The values with spin–orbit coupling rest on a further run, with no atom moved and the spins started along c. All the others leave it out.", "The hull is built from a list of measured and predicted phases of these elements, in the same method. Most of those were relaxed by a learned potential and then loosely by DFT, which in a few left the potential's cell as it was.", "In our tests the cohesive energies of 22 transition metals missed by 0.4 eV per atom on average, and a compound carries its elements' errors in proportion.", "A label such as S1 counts that element's sites, in the structure's order.", "The formation energy is relative to antiferromagnetic δ-Mn (lower in r²SCAN+rVV10 than its usual form), bcc Ta and orthorhombic S₈.", "Our list of phases has no other structure of this formula, so none was compared.", "r²SCAN+rVV10 can give a metal moments that are too large, or that the real one lacks, and can choose the wrong order."], "caution": "Some of these results are doubtful; see the notes after them.", "values": {"formation_energy_eV_per_atom": -1.062, "energy_above_hull_meV_per_atom": 132, "cohesive_energy_eV_per_atom": 5.5, "band_gap_eV": 0.0, "states_at_fermi_level_per_eV_per_atom": 0.18, "unenhanced_sommerfeld_coefficient_mJ_per_K2_per_mol_of_atoms": 0.42, "density_g_per_cm3": 5.83, "volume_Å3_per_atom": 20.55, "magnetic_order": "antiferromagnetic", "kind_of_order_is_decided_in_this_method": true, "net_moment_μB_per_formula_unit": 0.0, "formation_energy_with_spin_orbit_eV_per_atom": -1.059, "band_gap_with_spin_orbit_eV": 0.0, "states_at_fermi_level_with_spin_orbit_per_eV_per_atom": 0.18, "dimensions_of_bonding": 2, "is_polar": false, "nearest_neighbours_Å": {"Mn–S": 2.27, "Ta–S": 2.44}, "neighbours": {"Mn": "4 S (2 at 2.27 and 2 at 2.32 Å) and 4 Ta at 2.90 Å [MnS₄ tetrahedron, angles 95 to 121°]", "Ta": "6 S at 2.44 to 2.52 Å and 2 Mn at 2.90 Å [TaS₆ octahedron, angles 85 to 100°]", "S1": "2 Mn at 2.32 Å and 2 Ta at 2.44 Å", "S2": "1 Mn at 2.27 Å and 2 Ta at 2.46 Å", "S3": "3 Ta (2 at 2.48 and 1 at 2.52 Å)"}, "shortest_distances_of_other_pairs_Å": {"Mn–Mn": 3.42, "Ta–Ta": 3.42}, "lowest_mixture_of_other_formulas": [{"formula": "MnTa4S8", "space_group": "P6_3/mmc", "share_of_atoms": 0.812, "formation_energy_eV_per_atom": -1.285, "structure_is_from": "the Materials Project"}, {"formula": "MnS2", "space_group": "P-3m1", "share_of_atoms": 0.188, "formation_energy_eV_per_atom": -0.8, "structure_is_by_analogy": true}], "energy_above_that_mixture_meV_per_atom": 132}, "structure": {"cell": {"a": 3.416, "b": 12.658, "c": 15.209}, "sites": [["Mn", "4c", 0, 0.1616, 0.25], ["Ta", "8f", 0, 0.2883, 0.6016], ["S", "4c", 0, 0.7854, 0.25], ["S", "8f", 0, 0.0738, 0.12], ["S", "8f", 0, 0.3437, 0.0578]], "relaxed_in": "r²SCAN+rVV10", "before_relaxation": {"source": "a guess, made by putting other elements into another crystal's structure, and relaxing or resizing it with learned potentials", "space_group": "Cmcm", "cell": {"a": 3.456, "b": 12.916, "c": 15.475}, "sites": [["Mn", "4c", 0, 0.1549, 0.25], ["Ta", "8f", 0, 0.2876, 0.6009], ["S", "4c", 0, 0.7794, 0.25], ["S", "8f", 0, 0.0777, 0.1168], ["S", "8f", 0, 0.3413, 0.0577]]}}, "notes_on_the_results": {"notes": ["DFT reaches this structure both by itself and after a learned potential has taken the relaxation's first steps. No distortion of lower symmetry was looked for, except any that an order of spins or orbitals brings, so the crystal may be unstable against one.", "The states at the Fermi level are averaged over about 0.1 eV. Its bands overlap so little that this average may be what gives it most of them, so they and the Sommerfeld coefficient are only rough.", "In a separate calculation of its elastic constants at 0 K, a strain lowered the structure's energy, so it came out mechanically unstable. These values are for it undistorted.", "Through its 4 S, Mn shares edges with 4 Ta, and corners with 2 Mn (Mn–S–Mn 95°). Through its 6 S, Ta shares edges with 2 Mn and 4 Ta, and a corner with 1 Ta (Ta–S–Ta 135°).", "The strongest bonds, judged by their lengths, form layers, and the shortest contact between those is S–S at 3.51 Å.", "The relaxed crystal is itself among the listed phases, one built by analogy with a form of Ta₂NiS₅.", "Against the structure on which the magnetic orders were first compared, the lowest one's relaxation shifts atoms by up to 0.11 Å.", "It has no gap, as the valence and conduction bands overlap, by at least 0.12 eV.", "With spin–orbit coupling it has no gap, as the valence and conduction bands overlap by at least 0.13 eV. Without it there is none, as they overlap by at least 0.12 eV. The two overlaps come from different k-points, so a change in them needn't all be the coupling's.", "Its bands, in r²SCAN+rVV10, touch or overlap only slightly, and that functional can close a real gap."]}, "run_times": {"relaxation_and_ground_state": ["The learned potential PET-OMat, first guess at the structure, which DFT may not use (16 atoms): 18 s on 4 vCPUs (AMD EPYC).", "r²SCAN+rVV10 single point, 2 runs (16 atoms, 40 k-points, spin-polarised): 18 to 23 s each on 4 vCPUs (AMD EPYC).", "r²SCAN+rVV10 single point, 10 runs (spin-polarised, light settings): from 11 s (16 atoms, 160 k-points) to 89 s (64 atoms, 40 k-points) on 16 vCPUs (AMD EPYC), summing to 5.3 min.", "r²SCAN+rVV10 relaxation, 6 runs (spin-polarised): from 16 s (16 atoms, 54 k-points, 5 steps) to 60 s (32 atoms, 60 k-points, 7 steps) on 16 vCPUs (AMD EPYC), summing to 4.3 min.", "r²SCAN+rVV10 single point with band energies, 3 runs (32 atoms, 144 k-points, spin-polarised): from 49 s (bands at 20 k-points) to 2.0 min (bands at 148 k-points) on 16 vCPUs (AMD EPYC), summing to 4.0 min.", "r²SCAN+rVV10 single point with density of states (32 atoms, 30 k-points, 240-point k-mesh for the density of states, spin-polarised): 59 s on 16 vCPUs (AMD EPYC).", "r²SCAN+rVV10+SOC single point with density of states (32 atoms, 30 k-points, 240-point k-mesh for the density of states): 3.4 min on 16 vCPUs (AMD EPYC).", "r²SCAN+rVV10+SOC single point with band energies (32 atoms, 30 k-points, bands at 14 k-points): 95 s on 16 vCPUs (AMD EPYC).", "Together these used 5.3 vCPU-hours."]}}